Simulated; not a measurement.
{"series": "On bare α-Al₂O₃(0001), one Al atom takes one OiPr after another", "what_changes": "their number", "about": "These values are gathered from the members' own records, and the series may have further members that aren't given here. A pair of members is compared in the methods that have both. The methods disagree on it if two put it in opposite orders, each by more than any stated margin, and it's otherwise too close to tell if one is within that margin. Signs are counted likewise. A percentage is null where the mean size is within the margin. Agreement between methods doesn't show that they're right.", "quantities": [{"quantity": "the energy to take up the last ligand from its acid, in eV", "methods_and_checks": ["A model of a step in thermal atomic layer etching. Materials and reagents are varied systematically, so this pair needn't be a known or workable etch. Each value is the energy of its equation's right side less the left, so a large positive one is a very unfavourable step. What isn't in square brackets is a gas. Each gas is the one written molecule, though some would condense or form dimers, as those of Al and Ga do strongly. Plane-wave PAW DFT, with no zero-point terms. Learned potentials proposed the structures, r²SCAN+rVV10 converged them, and any other method is a single point on those. RPBE has no dispersion term, so can put a state that dispersion binds, as it does a large adsorbed molecule, far too high. This sort missed our check against whether acetylacetone etches oxide powders continuously, a little or not at all, which tests only an order. Over 9 cases, the energy of an atom's whole removal from one flat face in r²SCAN+rVV10 put 7 of 20 like pairs (35%) in the measured order, where the mark was 75% and chance gives 50%. So these energies alone don't tell which oxides an acid etches. No other acid was tested. Split afterwards, 4 of 6 pairs of one valence were right, but only 3 of the other 14. The likely reason is that these energies lack the entropy of the gas that is used up, and so favour a metal that takes more ligands. With two or more ligands on the atom, one search alone can miss a far lower form. "], "members": [{"member": "1", "note": "[surface] + iPrOH → [Al with 1 OiPr, 1 H]. OiPr is isopropoxide.", "r²SCAN+rVV10": -1.89, "HSE06-D3(BJ)": -1.91, "rev-vdW-DF2": -1.73, "RPBE": -1.21, "ωB97M-V": -1.87}, {"member": "2", "note": "[Al with 1 OiPr, 1 H] + iPrOH → [Al with 2 OiPr, 2 H]. With 2 OiPr, the Al atom has moved 3.0 Å from its site. OiPr is isopropoxide.", "r²SCAN+rVV10": -2.78, "HSE06-D3(BJ)": -2.73, "rev-vdW-DF2": -2.55, "RPBE": -1.43, "ωB97M-V": -2.78}, {"member": "3", "note": "[Al with 2 OiPr, 2 H] + iPrOH → [Al with 3 OiPr, 3 H]. With 2 OiPr, the Al atom has moved 3.0 Å from its site. With 3 OiPr, the Al atom has moved 5.6 Å from its site. OiPr is isopropoxide.", "r²SCAN+rVV10": -3.48, "HSE06-D3(BJ)": -3.49, "rev-vdW-DF2": -3.2, "RPBE": -2.17, "ωB97M-V": -3.5}], "agreement": {"margin": 0.03, "all methods but RPBE": {"on_each_member's_sign": {"agree": 3, "disagree": 0}, "on_each_pair's_order": {"agree": 3, "disagree": 0}}, "all methods": {"on_each_member's_sign": {"agree": 3, "disagree": 0}, "on_each_pair's_order": {"agree": 3, "disagree": 0}}, "HSE06-D3(BJ) against r²SCAN+rVV10": {"on_each_member's_sign": {"agree": 3, "disagree": 0}, "on_each_pair's_order": {"agree": 3, "disagree": 0}, "mean_difference": 0.00667, "mean_absolute_difference_as_percent_of_the_mean_size": 1.0, "mean_absolute_difference_in_changes_between_members_as_percent_of_their_mean_size": 4.4}, "rev-vdW-DF2 against r²SCAN+rVV10": {"on_each_member's_sign": {"agree": 3, "disagree": 0}, "on_each_pair's_order": {"agree": 3, "disagree": 0}, "mean_difference": 0.223, "mean_absolute_difference_as_percent_of_the_mean_size": 8.2, "mean_absolute_difference_in_changes_between_members_as_percent_of_their_mean_size": 7.5}, "ωB97M-V against r²SCAN+rVV10": {"on_each_member's_sign": {"agree": 3, "disagree": 0}, "on_each_pair's_order": {"agree": 3, "disagree": 0}, "mean_difference": 0.0, "mean_absolute_difference_as_percent_of_the_mean_size": 0.5, "mean_absolute_difference_in_changes_between_members_as_percent_of_their_mean_size": 2.5}, "RPBE against r²SCAN+rVV10": {"on_each_member's_sign": {"agree": 3, "disagree": 0}, "on_each_pair's_order": {"agree": 3, "disagree": 0}, "mean_difference": 1.11, "mean_absolute_difference_as_percent_of_the_mean_size": 41.0, "mean_absolute_difference_in_changes_between_members_as_percent_of_their_mean_size": 42.1}}}]}